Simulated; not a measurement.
{"formula": "K2MgB4N4H20", "space_group": "I4_1/a", "property": "lattice thermal conductivity", "of": {"temperature_K": 600}, "method": {"name": "the phonons' Boltzmann equation by relaxation times, with three-phonon and isotope scattering, and wave-like tunnelling between branches, on forces from r²SCAN", "program": "The DFT code and phono3py 4.13, with our own scripts for the force constants", "known_error": "In our tests near 300 K, some in PBEsol, crystals that were too anharmonic for this method or had imaginary modes came out at 0.3 to 4 times the measured value."}, "notes": ["Hydrogen's zero-point motion is large, and its effect on the force constants is left out.", "The remaining notes are on the crystal's structure and ground state.", "The gap in r²SCAN is typically 20 to 30% too narrow, by our tests."], "caution": "Some of these results are doubtful; see the notes after them.", "structure": {"origin_choice": 2, "cell": {"a": 9.523, "c": 13.433}, "sites": [["K", "8c", 0, 0, 0], ["Mg", "4b", 0, 0.25, 0.625], ["B", "16f", 0.0217, -0.0092, 0.7545], ["N", "16f", 0.1114, 0.1211, 0.7217], ["H", "16f", -0.0072, 0.0906, 0.316], ["H", "16f", 0.076, 0.4257, 0.1765], ["H", "16f", 0.0717, 0.3872, 0.4669], ["H", "16f", 0.095, 0.4704, 0.7822], ["H", "16f", 0.1596, 0.4557, 0.5564]], "relaxed_in": "r²SCAN", "starting_structure": "a measured one from the Crystallography Open Database"}, "values": {"conductivity_W_per_m_K": null}, "ground_state": {"method": "r²SCAN", "program": "dft", "energy_above_hull_meV_per_atom": 34, "magnetic_order": "none"}, "notes_on_the_results": {"notes": ["The conductivity isn't settled, since the fitted force constants give imaginary phonons, among them one of 18i cm⁻¹ at Γ, with 35% of its kinetic energy on K, 25% on N, 22% on B and 18% on H, so the crystal may be unstable at 0 K in this method, though the error from the fit or the k-points can be as large in a soft mode.", "With the imaginary modes simply left out, phono3py gives 6.4 W/(m K) at 600 K, as a mean over directions, with principal values from 5.7 to 7.8. That is by relaxation times and tunnelling, and without four-phonon scattering. It may be far off, and counts as no value. In our test in DFT, five real crystals with modes of up to 110i cm⁻¹ came out at 0.3 to 1.9 times their measured conductivities.", "Its harmonic spectrum, by frozen waves, leaves it unsettled whether any mode is imaginary. The lowest came out at 22i cm⁻¹ at Γ."]}, "run_times": {"this_property": ["Drawing of randomly displaced supercells: 9 s on 4 vCPUs (Intel Xeon).", "r²SCAN single point, 30 runs: from 14 s (186 atoms, 2 k-points) to 2.3 min (186 atoms, 4 k-points) on 4 vCPUs, summing to 27 min.", "r²SCAN single point, 9 runs: from 11 s (186 atoms, 4 k-points) to 1.7 min (310 atoms, 4 k-points) on 16 vCPUs, summing to 4.9 min.", "r²SCAN single point (248 atoms, 2 k-points): 3 s on one H100 GPU.", "r²SCAN DFPT permittivity and Born charges with their ground state (62 atoms, 16 k-points, further k-points of its own for the field's response): 66 s on 4 vCPUs (AMD EPYC).", "phono3py, harmonic phonons, after a fit of force constants to given forces (62 atoms, 150 q-points): 7.8 min on 16 vCPUs (AMD EPYC).", "phono3py, phonon Boltzmann transport by relaxation times with three-phonon scattering, after a fit of force constants to given forces (62 atoms, 150 q-points): 46 min on 16 vCPUs (AMD EPYC).", "Together these used 18 vCPU-hours and 3 s of an H100."]}}